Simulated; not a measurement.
{"formula": "Fe7Ni2", "space_group": "P-3m1", "property": "magnetic moments under pressure", "method": {"name": "r²SCAN, from cells of slightly less and more volume with the shape and atoms relaxed, at 0 K", "program": "dft", "known_error": "In our tests of r²SCAN on three strongly magnetic metals, the net moment's fall with pressure was within 12% of the measured one in two of them, but three times too small in YFe₂, and in 29 crystals whose d ln m/d ln V was 1 or more, another meta-GGA found no magnetic order in half, and typically differed by a factor of two in the rest."}, "notes": ["The remaining notes are on the crystal's structure and ground state.", "r²SCAN puts the magnetic metals Cr, Fe and Co too low in energy beside many of their compounds, so one that has been made can seem unstable, most of all where that element is among its competing phases.", "r²SCAN can give a metal moments that are too large, or that the real one lacks, and can choose the wrong order."], "structure": {"cell": {"a": 4.035, "c": 7.409}, "sites": [["Fe", "1a", 0, 0, 0], ["Fe", "2c", 0, 0, 0.3336], ["Fe", "2d", "1/3", "2/3", 0.1104], ["Fe", "2d", "1/3", "2/3", 0.4446], ["Ni", "2d", "1/3", "2/3", 0.7794]], "relaxed_in": "r²SCAN", "starting_structure": "a calculated one from the Open Quantum Materials Database"}, "values": {"log_moment_slope_with_log_volume": 0.43, "hydrostatic_bulk_modulus_GPa": 187}, "ground_state": {"method": "r²SCAN", "program": "dft", "energy_above_hull_meV_per_atom": 24, "magnetic_order": "ferromagnetic"}, "notes_on_the_results": {"notes": ["With 2% less and more volume (steps of 0.02 in ln V), and the shape and atoms relaxed, in the same magnetic order, the pressure changes by +3.92 and −3.56 GPa, which is a bulk modulus of 187 GPa. Each 1% of volume changes a by 0.32% and c by 0.36%.", "The integral of the spin density's size, which is 2.63 μB per atom, changes by −0.85% when squeezed and by +0.85% when stretched, so d ln m/d ln V is 0.43. The net moment changes by −0.145 and +0.145 μB per formula unit."]}, "run_times": {"this_property": ["r²SCAN relaxation in a fixed cell, 5 runs (9 atoms, 1,029 k-points, spin-polarised): from 15 s (2 steps) to 31 s (4 steps) on 16 vCPUs (AMD EPYC), summing to 1.9 min."]}}